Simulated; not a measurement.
{"formula": "Na3Li3Ti2F12", "space_group": "P-1", "property": "electric field gradients and quadrupole couplings", "method": {"name": "r²SCAN+U (U = 1.4 eV on Ti)", "program": "dft", "known_error": "In our tests on 74 crystals, none a known magnet or with a U, 83 quadrupole couplings lay typically 10% from the measured ones, but small ones can be far off, and in four salts with nearly degenerate d orbitals Fe's Mössbauer splittings were mostly 1.6 to 3 times too large."}, "notes": ["The gradients are for atoms at rest. Vzz is the tensor's principal value of largest size. A coupling is the size of eQVzz/h, for the isotope's tabulated quadrupole moment Q (Stone, IAEA, INDC(NDS)-0833, 2021). A site's number counts its element's sites in the structure's order.", "The gradients are those of the magnetic state, whose order, uneven filling of the orbitals or slight distortion can give a site a gradient or an asymmetry that the structure's symmetry forbids. Where it makes a site's atoms differ, the largest is given. An NQR line leaves out the hyperfine field of that order, which would split it.", "The remaining notes are on the crystal's structure and ground state.", "In our tests on five chlorides and bromides, the gap in r²SCAN with a U was up to 1.5 eV too narrow. We have tested no fluoride, whose gap may be several eV too narrow.", "r²SCAN+U can choose the wrong magnetic order, or give one to a crystal that really has none.", "A U can give moments to a compound with one d electron that really has none, as it does the metal SrVO₃, and VO₂, whose ions really pair.", "With a U, an order of the d orbitals can distort a crystal far more than it really does."], "caution": "Some of these results are doubtful; see the notes after them.", "structure": {"cell": {"a": 10.706, "b": 10.715, "c": 10.736, "alpha": 109.51, "beta": 109.24, "gamma": 109.44}, "sites": [["Na", "2i", 0.1228, 0.3724, 0.2454], ["Na", "2i", 0.1263, 0.7501, 0.3713], ["Na", "2i", 0.2477, 0.1233, 0.3736], ["Na", "2i", 0.2482, 0.6235, 0.8713], ["Na", "2i", 0.3746, 0.124, 0.7511], ["Na", "2i", 0.3758, 0.2526, 0.1257], ["Li", "2i", 0.1237, 0.8751, 0.7514], ["Li", "2i", 0.1258, 0.2505, 0.8747], ["Li", "2i", 0.2499, 0.3746, 0.6262], ["Li", "2i", 0.2506, 0.8742, 0.1252], ["Li", "2i", 0.3734, 0.6241, 0.2502], ["Li", "2i", 0.3762, 0.7527, 0.6264], ["Ti", "1a", 0, 0, 0], ["Ti", "1b", 0, 0, 0.5], ["Ti", "1c", 0, 0.5, 0], ["Ti", "1d", 0.5, 0, 0], ["Ti", "1e", 0.5, 0.5, 0], ["Ti", "1f", 0.5, 0, 0.5], ["Ti", "1g", 0, 0.5, 0.5], ["Ti", "1h", 0.5, 0.5, 0.5], ["F", "2i", 0.0223, 0.9005, 0.3205], ["F", "2i", 0.0265, 0.1194, 0.2031], ["F", "2i", 0.0818, 0.6788, 0.7029], ["F", "2i", 0.0867, 0.4088, 0.8856], ["F", "2i", 0.0929, 0.4145, 0.6168], ["F", "2i", 0.0975, 0.6769, 0.979], ["F", "2i", 0.1153, 0.9211, 0.5974], ["F", "2i", 0.1199, 0.2029, 0.0227], ["F", "2i", 0.1771, 0.5985, 0.4816], ["F", "2i", 0.1782, 0.5834, 0.2032], ["F", "2i", 0.1954, 0.0185, 0.1147], ["F", "2i", 0.2033, 0.1778, 0.5811], ["F", "2i", 0.2991, 0.9196, 0.3208], ["F", "2i", 0.3024, 0.3862, 0.4797], ["F", "2i", 0.3196, 0.0224, 0.9034], ["F", "2i", 0.3231, 0.2999, 0.9164], ["F", "2i", 0.3788, 0.9054, 0.5829], ["F", "2i", 0.3798, 0.4776, 0.3006], ["F", "2i", 0.4023, 0.8784, 0.0789], ["F", "2i", 0.4031, 0.5241, 0.8211], ["F", "2i", 0.4181, 0.8025, 0.8237], ["F", "2i", 0.4222, 0.6194, 0.0997], ["F", "2i", 0.476, 0.296, 0.3796], ["F", "2i", 0.4816, 0.1765, 0.5972]], "relaxed_in": "r²SCAN+U (U = 1.4 eV on Ti)", "starting_structure": "a calculated one from the Materials Project"}, "values": {"sites": {"Na1": {"Vzz_1e21_V_per_m2": -0.51, "asymmetry": 0.84, "Vzz_axis": "at 32° to its shortest bond (to F)", "isotope": "23Na", "quadrupole_coupling_size_MHz": 1.29, "highest_NQR_line_MHz": 0.717}, "Na2": {"Vzz_1e21_V_per_m2": -0.37, "asymmetry": 0.71, "Vzz_axis": "at 24° to its shortest bond (to F)", "isotope": "23Na", "quadrupole_coupling_size_MHz": 0.925, "highest_NQR_line_MHz": 0.5}, "Na3": {"Vzz_1e21_V_per_m2": -0.37, "asymmetry": 0.74, "Vzz_axis": "at 32° to its shortest bond (to F)", "isotope": "23Na", "quadrupole_coupling_size_MHz": 0.936, "highest_NQR_line_MHz": 0.509}, "Na4": {"Vzz_1e21_V_per_m2": -0.43, "asymmetry": 0.78, "Vzz_axis": "at 31° to its shortest bond (to F)", "isotope": "23Na", "quadrupole_coupling_size_MHz": 1.08, "highest_NQR_line_MHz": 0.591}, "Na5": {"Vzz_1e21_V_per_m2": -0.31, "asymmetry": 0.71, "Vzz_axis": "at 32° to its shortest bond (to F)", "isotope": "23Na", "quadrupole_coupling_size_MHz": 0.778, "highest_NQR_line_MHz": 0.421}, "Na6": {"Vzz_1e21_V_per_m2": -0.38, "asymmetry": 0.68, "Vzz_axis": "at 36° to its shortest bond (to F)", "isotope": "23Na", "quadrupole_coupling_size_MHz": 0.948, "highest_NQR_line_MHz": 0.509}, "Li1": {"Vzz_1e21_V_per_m2": -0.053, "asymmetry": 0.71, "isotope": "7Li", "quadrupole_coupling_size_MHz": 0.052, "highest_NQR_line_MHz": 0.028}, "Li2": {"Vzz_1e21_V_per_m2": -0.054, "asymmetry": 0.15, "isotope": "7Li", "quadrupole_coupling_size_MHz": 0.052, "highest_NQR_line_MHz": 0.026}, "Li3": {"Vzz_1e21_V_per_m2": -0.047, "asymmetry": 0.54, "isotope": "7Li", "quadrupole_coupling_size_MHz": 0.045, "highest_NQR_line_MHz": 0.024}, "Li4": {"Vzz_1e21_V_per_m2": -0.06, "asymmetry": 0.17, "isotope": "7Li", "quadrupole_coupling_size_MHz": 0.058, "highest_NQR_line_MHz": 0.029}, "Li5": {"Vzz_1e21_V_per_m2": -0.052, "asymmetry": 0.82, "isotope": "7Li", "quadrupole_coupling_size_MHz": 0.05, "highest_NQR_line_MHz": 0.028}, "Li6": {"Vzz_1e21_V_per_m2": -0.058, "asymmetry": 0.2, "isotope": "7Li", "quadrupole_coupling_size_MHz": 0.056, "highest_NQR_line_MHz": 0.028}, "Ti1": {"Vzz_1e21_V_per_m2": 7.88, "asymmetry": 0.19, "isotope": "49Ti", "quadrupole_coupling_size_MHz": 47.1, "highest_NQR_line_MHz": 10.0}, "Ti2": {"Vzz_1e21_V_per_m2": 7.45, "asymmetry": 0.3, "isotope": "49Ti", "quadrupole_coupling_size_MHz": 44.5, "highest_NQR_line_MHz": 9.45}, "Ti3": {"Vzz_1e21_V_per_m2": 8.36, "asymmetry": 0.11, "isotope": "49Ti", "quadrupole_coupling_size_MHz": 49.9, "highest_NQR_line_MHz": 10.7}, "Ti4": {"Vzz_1e21_V_per_m2": 8.32, "asymmetry": 0.12, "isotope": "49Ti", "quadrupole_coupling_size_MHz": 49.7, "highest_NQR_line_MHz": 10.6}, "Ti5": {"Vzz_1e21_V_per_m2": 8.34, "asymmetry": 0.12, "isotope": "49Ti", "quadrupole_coupling_size_MHz": 49.8, "highest_NQR_line_MHz": 10.7}, "Ti6": {"Vzz_1e21_V_per_m2": 7.58, "asymmetry": 0.27, "isotope": "49Ti", "quadrupole_coupling_size_MHz": 45.3, "highest_NQR_line_MHz": 9.63}, "Ti7": {"Vzz_1e21_V_per_m2": 8.05, "asymmetry": 0.16, "isotope": "49Ti", "quadrupole_coupling_size_MHz": 48.1, "highest_NQR_line_MHz": 10.3}, "Ti8": {"Vzz_1e21_V_per_m2": 8.08, "asymmetry": 0.19, "isotope": "49Ti", "quadrupole_coupling_size_MHz": 48.3, "highest_NQR_line_MHz": 10.3}, "F1": {"Vzz_1e21_V_per_m2": 4.06, "asymmetry": 0.5}, "F2": {"Vzz_1e21_V_per_m2": 3.93, "asymmetry": 0.67}, "F3": {"Vzz_1e21_V_per_m2": 4.04, "asymmetry": 0.59}, "F4": {"Vzz_1e21_V_per_m2": 3.83, "asymmetry": 0.5}, "F5": {"Vzz_1e21_V_per_m2": 3.97, "asymmetry": 0.63}, "F6": {"Vzz_1e21_V_per_m2": 3.76, "asymmetry": 0.1}, "F7": {"Vzz_1e21_V_per_m2": 3.57, "asymmetry": 0.11}, "F8": {"Vzz_1e21_V_per_m2": 4.06, "asymmetry": 0.55}, "F9": {"Vzz_1e21_V_per_m2": 3.67, "asymmetry": 0.08}, "F10": {"Vzz_1e21_V_per_m2": 4.01, "asymmetry": 0.69}, "F11": {"Vzz_1e21_V_per_m2": 3.64, "asymmetry": 0.09}, "F12": {"Vzz_1e21_V_per_m2": 4.04, "asymmetry": 0.69}, "F13": {"Vzz_1e21_V_per_m2": 4.05, "asymmetry": 0.51}, "F14": {"Vzz_1e21_V_per_m2": 3.67, "asymmetry": 0.33}, "F15": {"Vzz_1e21_V_per_m2": 4.08, "asymmetry": 0.71}, "F16": {"Vzz_1e21_V_per_m2": 3.82, "asymmetry": 0.5}, "F17": {"Vzz_1e21_V_per_m2": 3.96, "asymmetry": 0.67}, "F18": {"Vzz_1e21_V_per_m2": 3.92, "asymmetry": 0.27}, "F19": {"Vzz_1e21_V_per_m2": 3.85, "asymmetry": 0.25}, "F20": {"Vzz_1e21_V_per_m2": 4.06, "asymmetry": 0.65}, "F21": {"Vzz_1e21_V_per_m2": 3.69, "asymmetry": 0.38}, "F22": {"Vzz_1e21_V_per_m2": 3.82, "asymmetry": 0.13}, "F23": {"Vzz_1e21_V_per_m2": 4.06, "asymmetry": 0.74}, "F24": {"Vzz_1e21_V_per_m2": 3.55, "asymmetry": 0.09}}}, "ground_state": {"method": "r²SCAN+U", "program": "dft", "energy_above_hull_meV_per_atom": 0, "magnetic_order": "ferromagnetic", "kind_of_order_is_decided_in_this_method": false}, "notes_on_the_results": {"notes": ["Where the asymmetry is near 1, Vzz's sign and axis say little.", "The remaining notes are on the crystal's structure and ground state.", "The crystal's structure is within 0.1 Å of space group Ia-3d.", "The crystal's relaxation began in space group Ia-3d with 80 atoms in the primitive cell, and didn't keep that symmetry.", "The magnetic order is undecided, since the lowest states are too close to rank with confidence.", "The electrons with a U may settle in several states, and this is the lowest that a search found in this cell."]}, "run_times": {"this_property": ["r²SCAN+U single point with electric field gradients (80 atoms, 4×4×4 k-mesh, spin-polarised): 11 min on 16 vCPUs (Intel Xeon)."]}}